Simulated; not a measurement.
{"title": "First ligand exchange, on hydroxylated β-Ga₂O₃(010), with 5.8 terminal OH and 5.8 bridging OH per nm²: GaBr₃ monomer binds at O–H and loses Br as HBr", "sort": "first ligand exchange", "process": "Steps of this sort occur in a precursor's half-cycle of atomic layer deposition. These molecules and this surface are one of many combinations that were calculated for comparison, and need not be a working process.", "equation": "O–H* + GaBr₃ → O–GaBr₂* + HBr", "notation": "A star marks what is bound to the surface. GaBr₃ arrives as a monomer. Such compounds can form dimers or chains, and the energies leave out what it takes to part those.", "surface": "hydroxylated β-Ga₂O₃(010), with 5.8 terminal OH and 5.8 bridging OH per nm²", "molecules": ["GaBr₃, gallium tribromide", "HBr, hydrogen bromide"], "series": [{"series": "on several surfaces: GaBr₃ monomer binds at X–H and loses Br as HBr", "what_changes": "the surface", "here": "hydroxylated β-Ga₂O₃(010), with 5.8 terminal OH and 5.8 bridging OH per nm²"}, {"series": "on hydroxylated β-Ga₂O₃(010), with 5.8 terminal OH and 5.8 bridging OH per nm²: GaL₃ binds at O–H and loses L as HL", "what_changes": "the ligand L", "here": "Br (monomer)"}], "method": {"slab": "The slab was cut from the bulk crystal, with 6 planes, of which the lowest 2 are held. Water was split on it, at places that were sought with the learned potential PET-MAD and ranked in r²SCAN+rVV10. Its back has the same ending, which is held too. The cell has r²SCAN+rVV10's own lattice constants. For this record DFT relaxed all but the 64 held atoms of the slab's 168 (Ga₄₈H₃₂O₈₈), in a periodic cell of 11.59 by 12.21 Å at 104° (1.37 nm²) that is 27.5 Å high.", "dft": "Plane-wave PAW DFT in our DFT code, with a cutoff of 540 eV (around which the plane waves fade out), the Γ point alone, Gaussian smearing of 0.01 eV and a dipole correction. Each gas is one molecule in a box, at the same cutoff. Structures were converged on r²SCAN+rVV10's own forces, to 0.03 eV/Å unless a doubt says otherwise, by our optimiser, in which a learned potential only chooses the next point. Each energy is then a single point with a search for lower electronic states, magnetic ones included. The values in HSE06-D3(BJ), rev-vdW-DF2, RPBE and ωB97M-V are such single points on r²SCAN+rVV10's structures, and not those methods' own minima or saddles. RPBE has no dispersion term, so can put a state that dispersion binds, as it does a large adsorbed molecule, far too high.", "search": "Paths were searched with the potential PET-MAD (PET-MAD-S 1.6, learned from r²SCAN without spin), with D3(BJ) added. From 32 choices of reacting atoms it relaxed 224 poses with the bonds half made, tried to climb from 44 of them to saddles, and drove the bonds from 20 other starts, and found 10 paths, repeats included. The choices were of these sorts: at an OH bonded to one Ga, with that group's own hydrogen; at an OH bonded to one Ga, with the proton of a neighbour, an OH bonded to one Ga; at an OH bonded to one Ga, with the proton of a neighbour, an OH bonded to two Ga; at an OH bonded to two Ga, with that group's own hydrogen, from a start that also touches an OH bonded to one Ga; at an OH bonded to one Ga, with that group's own hydrogen, from a start that also touches an OH bonded to two Ga. A second learned potential made 164 further searches for saddles and relaxed 200 poses of the adsorbed gas. 4 of the lowest paths were then tried in DFT. The record gives one that runs downhill from the gas if there is one, and otherwise the lowest, preferring those without side reactions. Each saddle has a negative curvature in DFT, and was followed down on both sides. A lower path, or another reaction altogether, may exist. Any barrier between the gas and the path's start wasn't searched for in DFT.", "zero_point_terms": "They are harmonic, from the vibrations of 7 atoms at and around the reacting bonds, with all the others held. Each is for r²SCAN+rVV10's own states, and needn't suit a method whose value is between others.", "warnings": "The optimiser's points go through the program's interface for dynamics, which can warn of a trajectory's energy whenever the search jumps to an unrelated structure. A real change of electronic state at a given structure shows against its single point, and is then listed as a doubt."}, "known_errors": ["This sort of step missed our check against measurements. Against 4 measured apparent activation energies, of silanes with silica's OH and of water with Al–CH₃, with zero-point terms added, r²SCAN+rVV10 was off by 0.27 eV on average (31% of their mean size), and too low in 2. On the same structures the error was 0.26 eV (30%) in HSE06-D3(BJ), 0.28 eV (33%) in rev-vdW-DF2, 0.48 eV (56%) in RPBE. Of 5 differences over 0.3 eV between those cases, r²SCAN+rVV10 had the right sign in 3, and was off by 0.45 eV (55%) on average. One reference was measured in supercritical CO₂, and one is our slope through two measured rates. No barrier of a metal precursor, or on a nitride, was checked. As a rough test of energies, one molecule's ligand exchanges in r²SCAN+rVV10 released this share of a whole cycle's measured heat, which includes the film's condensation: 72% for Al₂O₃.", "In 97 random steps of this kind, searched with one potential, a second search with twice the tries found a path more than 0.1 eV lower, or one with no barrier, in 16, where barriers averaged 0.9 eV. Three slower ones hadn't ended, and neither search can find a mechanism that wasn't among its routes.", "On our structures, mostly of non-metals, VASP's single points repeated 133 of r²SCAN+rVV10's barriers to 0.008 eV on average (1% of their mean size), and 159 reaction energies to 0.012 eV (1%). A finer k-mesh moved such values by under 0.01 eV on average (under 1%), and by 0.17 eV at most.", "Energies are electronic ones, extrapolated to no smearing, with no zero-point, thermal or entropy terms and no spin–orbit coupling. They hold for this slab and coverage, and the slab's size wasn't varied for this case."], "doubts": ["Some of these results are doubtful; see the notes after them."], "reacting_bonds": {"site_and_mechanism": "at an OH bonded to one Ga, with that group's own hydrogen", "bonds_to_form": ["H163–Br171", "Ga169–O157"], "bonds_to_break": ["O157–H163"], "bonds_free_to_break_or_stay": ["Ga169–Br171"]}, "outcome": "Three saddles were found on the path. The path's largest rise is from intermediate 2 to the products apart.", "values": [{"quantity": "barrier", "definition": "The energy of saddle 3 less that of intermediate 2. It's the path's largest rise from a minimum to a later saddle. In rev-vdW-DF2, RPBE and ωB97M-V, another of the path's saddles or minima gives a larger value, which is the one given.", "eV": {"r²SCAN+rVV10": 0.87, "HSE06-D3(BJ)": 0.93, "rev-vdW-DF2": 0.85, "RPBE": 0.75, "ωB97M-V": 0.88}, "agreement": "The slab's 4 methods with dispersion span 0.08 eV, or 9% of r²SCAN+rVV10's value.", "zero_point_term_to_add_eV": {"r²SCAN+rVV10": -0.13}}, {"quantity": "saddle's energy from the gas", "definition": "The energy of saddle 3 less that of the reactants apart. It's negative where the saddle lies below the gas's level. In RPBE, another of the path's saddles or minima gives a larger value, which is the one given.", "eV": {"r²SCAN+rVV10": -1.01, "HSE06-D3(BJ)": -1.08, "rev-vdW-DF2": -0.7, "RPBE": 0.32, "ωB97M-V": -1.05}, "agreement": "The slab's 4 methods with dispersion agree on the sign, and span 0.38 eV, or 38% of r²SCAN+rVV10's value. RPBE, without dispersion, has the opposite sign to r²SCAN+rVV10.", "zero_point_term_to_add_eV": {"r²SCAN+rVV10": -0.12}}, {"quantity": "reverse barrier, out of an earlier well", "definition": "The energy of saddle 1 less that of intermediate 2. It's the largest such rise on the way back from the path's end. In ωB97M-V, another of the path's saddles or minima gives a larger value, which is the one given. Intermediate 2 comes before the step's own change is complete, and from the path's end back to it the largest rise is only 0.04 eV in r²SCAN+rVV10.", "eV": {"r²SCAN+rVV10": 0.75, "HSE06-D3(BJ)": 0.8, "rev-vdW-DF2": 0.76, "RPBE": 0.76, "ωB97M-V": 0.79}, "agreement": "The slab's 4 methods with dispersion span 0.05 eV, or 7% of r²SCAN+rVV10's value.", "zero_point_term_to_add_eV": {"r²SCAN+rVV10": 0.0}}, {"quantity": "largest rise", "definition": "Each method's own largest rise from one state to a later one, between the reactants and the products, among the states that it calculated. In r²SCAN+rVV10 it's from intermediate 2 to the products apart.", "eV": {"r²SCAN+rVV10": 1.25, "HSE06-D3(BJ)": 1.33, "rev-vdW-DF2": 1.16, "RPBE": 0.75, "ωB97M-V": 1.21}, "agreement": "The slab's 4 methods with dispersion span 0.17 eV, or 14% of r²SCAN+rVV10's value.", "zero_point_term_to_add_eV": {"r²SCAN+rVV10": -0.15}}, {"quantity": "adsorption energy", "definition": "The energy of the adsorbed complex less that of the reactants apart. It's negative where the gas binds, before it reacts. Only places near the reacting sites were searched.", "eV": {"r²SCAN+rVV10": -1.86, "HSE06-D3(BJ)": -1.95, "rev-vdW-DF2": -1.55, "RPBE": -0.43, "ωB97M-V": -1.86}, "agreement": "The slab's 4 methods with dispersion agree on the sign, and span 0.40 eV, or 22% of r²SCAN+rVV10's value. RPBE, without dispersion, has the same sign as r²SCAN+rVV10.", "zero_point_term_to_add_eV": {"r²SCAN+rVV10": 0.02}}, {"quantity": "reaction energy", "definition": "The energy of the products apart less that of the reactants apart. It's negative where the step releases energy. The surface after was relaxed from this path's end, and may not be in its lowest form.", "eV": {"r²SCAN+rVV10": -0.63, "HSE06-D3(BJ)": -0.68, "rev-vdW-DF2": -0.38, "RPBE": 0.15, "ωB97M-V": -0.72}, "agreement": "The slab's 4 methods with dispersion agree on the sign, and span 0.34 eV, or 54% of r²SCAN+rVV10's value. RPBE, without dispersion, has the opposite sign to r²SCAN+rVV10.", "zero_point_term_to_add_eV": {"r²SCAN+rVV10": -0.14}}, {"quantity": "reaction energy to the lowest product found", "definition": "The same equation's energy, to the lowest product of a separate search over sites and conformers, which a learned potential proposed and DFT relaxed. No path to that product was calculated. This case's series take this value. Its route or site, before it relaxed: at an OH bonded to two Ga, with that group's own hydrogen, from a start that also touches an OH bonded to one Ga. In it O135 is bonded to Ga109, Ga169 and Ga127; O155 is bonded to H161, Ga127 and Ga169; Ga169 is bonded to O135, O155, O153, Br172 and Br171.", "eV": {"r²SCAN+rVV10": -1.22, "HSE06-D3(BJ)": -1.25, "rev-vdW-DF2": -0.88, "RPBE": -0.07, "ωB97M-V": -1.22}, "agreement": "The slab's 4 methods with dispersion agree on the sign, and span 0.37 eV, or 30% of r²SCAN+rVV10's value. RPBE, without dispersion, has the same sign as r²SCAN+rVV10."}, {"quantity": "reaction energy before anything leaves", "definition": "The energy of the path's end less that of the reactants apart.", "eV": {"r²SCAN+rVV10": -1.05, "HSE06-D3(BJ)": -1.12, "rev-vdW-DF2": -0.75, "RPBE": 0.16, "ωB97M-V": -1.05}, "agreement": "The slab's 4 methods with dispersion agree on the sign, and span 0.37 eV, or 35% of r²SCAN+rVV10's value. RPBE, without dispersion, has the opposite sign to r²SCAN+rVV10.", "zero_point_term_to_add_eV": {"r²SCAN+rVV10": -0.11}}, {"quantity": "desorption energy of what leaves", "definition": "The energy of the products apart less that of the path's end. It includes the surface's relaxation afterwards, and no barrier to it was searched for.", "eV": {"r²SCAN+rVV10": 0.42, "HSE06-D3(BJ)": 0.44, "rev-vdW-DF2": 0.37, "RPBE": -0.01, "ωB97M-V": 0.33}, "agreement": "The slab's 4 methods with dispersion agree on the sign, and span 0.11 eV, or 26% of r²SCAN+rVV10's value.", "zero_point_term_to_add_eV": {"r²SCAN+rVV10": -0.03}}], "rate_constants": {"about": "log₁₀ of rates in s⁻¹ over one saddle at one site, by harmonic transition-state theory. Each takes its method's energies, and r²SCAN+rVV10's quantum vibrations of the atoms that the zero-point terms cover, with those under 50 cm⁻¹ raised to that. The spread is that of the methods with dispersion. It isn't the whole error, since tunnelling, other paths, anharmonic motion and the other atoms' entropy are left out. None is given where a barrier is too low for the theory, or from a molecule that the method binds by under 3kT. They haven't been checked against measurements, and aren't rates of growth or etching.", "tables": [{"of": "From intermediate 2 over saddle 3. In rev-vdW-DF2, RPBE and ωB97M-V another saddle or minimum gives a larger rise, so there the step is probably slower. The products lie above this saddle, so the whole step can be far slower.", "rates": [{"celsius": 100, "log10_per_second": {"r²SCAN+rVV10": 3.4, "HSE06-D3(BJ)": 2.6, "rev-vdW-DF2": 4.1, "RPBE": 6.2, "ωB97M-V": 4.6}, "spread_in_decades": 2.0}, {"celsius": 200, "log10_per_second": {"r²SCAN+rVV10": 5.6, "HSE06-D3(BJ)": 5.0, "rev-vdW-DF2": 6.2, "RPBE": 7.8, "ωB97M-V": 6.6}, "spread_in_decades": 1.6}, {"celsius": 300, "log10_per_second": {"r²SCAN+rVV10": 7.1, "HSE06-D3(BJ)": 6.6, "rev-vdW-DF2": 7.6, "RPBE": 8.9, "ωB97M-V": 7.9}, "spread_in_decades": 1.3}, {"celsius": 400, "log10_per_second": {"r²SCAN+rVV10": 8.2, "HSE06-D3(BJ)": 7.7, "rev-vdW-DF2": 8.6, "RPBE": 9.7, "ωB97M-V": 8.8}, "spread_in_decades": 1.1}]}, {"of": "Backwards from intermediate 2 over saddle 1. In ωB97M-V another saddle or minimum gives a larger rise, so there the step is probably slower.", "rates": [{"celsius": 100, "log10_per_second": {"r²SCAN+rVV10": 2.1, "HSE06-D3(BJ)": 1.4, "rev-vdW-DF2": 2.0, "RPBE": 1.9, "ωB97M-V": 2.9}, "spread_in_decades": 1.5}, {"celsius": 200, "log10_per_second": {"r²SCAN+rVV10": 4.3, "HSE06-D3(BJ)": 3.7, "rev-vdW-DF2": 4.2, "RPBE": 4.1, "ωB97M-V": 4.9}, "spread_in_decades": 1.2}, {"celsius": 300, "log10_per_second": {"r²SCAN+rVV10": 5.7, "HSE06-D3(BJ)": 5.2, "rev-vdW-DF2": 5.6, "RPBE": 5.6, "ωB97M-V": 6.2}, "spread_in_decades": 1.0}, {"celsius": 400, "log10_per_second": {"r²SCAN+rVV10": 6.7, "HSE06-D3(BJ)": 6.3, "rev-vdW-DF2": 6.6, "RPBE": 6.6, "ωB97M-V": 7.1}, "spread_in_decades": 0.8}]}]}, "states": {"about": "All of these are r²SCAN+rVV10's, unless a key names another method. An atom's number is its place in the cell, and a bonded neighbour is any atom within about 1.3 times the sum of the covalent radii, which at a saddle can be a mere contact. Energies count from the surface before the step, with any arriving gas far away. An imaginary wavenumber is from DFT's curvature along a direction that the optimiser's model gave, so its size is a lower limit. Stiff vibrations are the harmonic ones above 1300 cm⁻¹, of the atoms around the reacting bonds alone. A slab's gap and edges are those of the whole thin slab at its k-points, surface states and underside included, so they aren't the material's own. Where a molecule has no bound empty level, its LUMO is a state of its box. The dipole is the whole cell's, and is positive where its positive end is on top.", "in_order": [{"state": "the surface before the step", "is": "a minimum", "lengths_Å": {"O157–H163": 0.97}, "stiff_vibrations_per_cm": [3589], "bonded_neighbours_Å": {"O157": "H163 0.97, Ga141 1.81", "H163": "O157 0.97"}, "bader_charges_e": {"O157": -1.27, "H163": 0.62}, "gap_eV": {"r²SCAN+rVV10": 3.46, "HSE06-D3(BJ)": 4.69}, "band_edges_from_the_vacuum_eV": {"r²SCAN+rVV10": {"highest_filled": -6.92, "lowest_empty": -3.46}, "HSE06-D3(BJ)": {"highest_filled": -7.78, "lowest_empty": -3.09}}, "dipole_e_Å": -0.04}, {"state": "the arriving gas", "is": "a molecule of GaBr₃", "lengths_Å": {"Ga169–Br171": 2.25}, "bonded_neighbours_Å": {"Ga169": "Br170 2.25, Br172 2.25, Br171 2.25", "Br171": "Ga169 2.25"}, "bader_charges_e": {"Ga169": 1.37, "Br171": -0.46}, "homo_lumo_gap_eV": {"r²SCAN+rVV10": 4.74, "HSE06-D3(BJ)": 5.56}}, {"state": "the adsorbed complex", "is": "a minimum off the path, the lowest that was found with the gas whole, which may lie at another site", "energy_eV": -1.86, "lengths_Å": {"Ga169–Br171": 2.27, "Ga169–O155": 1.92, "Br172–Ga127": 2.99}, "stiff_vibrations_per_cm": [3593], "bonded_neighbours_Å": {"Ga127": "O129 1.87, O107 1.90, O135 1.91, O155 2.01, O112 2.02, Br172 2.99", "O155": "H161 0.99, Ga169 1.92, Ga127 2.01", "Ga169": "O155 1.92, Br171 2.27, Br170 2.32, Br172 2.35", "Br171": "Ga169 2.27", "Br172": "Ga169 2.35, Ga127 2.99"}, "bader_charges_e": {"Ga127": 2.0, "O155": -1.3, "Ga169": 1.54, "Br171": -0.5, "Br172": -0.54, "sum over the atoms from the gas": -0.05}, "gap_eV": {"r²SCAN+rVV10": 3.17, "HSE06-D3(BJ)": 4.14}, "dipole_e_Å": -0.57, "other_bonds_since_the_reactants": "Ga127–Br172 and O155–Ga169 formed"}, {"state": "the path's start", "is": "a minimum", "energy_eV": -1.75, "lengths_Å": {"H163–Br171": 3.43, "Ga169–O157": 2.05, "O157–H163": 0.98, "Ga169–Br171": 2.31}, "other_bonds_since_the_reactants": "O159–Ga169 formed"}, {"state": "saddle 1", "is": "a saddle", "energy_eV": -1.13, "lengths_Å": {"H163–Br171": 2.33, "Ga169–O157": 2.02, "O157–H163": 0.98, "Ga169–Br171": 2.63}, "angles_deg": {"O157–H163–Br171": 125, "Ga169–Br171–H163": 55, "H163–O157–Ga169": 94, "Br171–Ga169–O157": 79}, "imaginary_wavenumber_per_cm": 26, "stiff_vibrations_per_cm": [3450], "bonded_neighbours_Å": {"O157": "H163 0.98, Ga141 1.87, Ga169 2.02", "H163": "O157 0.98", "Ga169": "O159 1.91, O157 2.02, Br172 2.31, Br170 2.49, Br171 2.63", "Br171": "Ga169 2.63"}, "bader_charges_e": {"O157": -1.25, "H163": 0.59, "Ga169": 1.66, "Br171": -0.65}, "gap_eV": {"r²SCAN+rVV10": 2.26, "HSE06-D3(BJ)": 3.12}, "dipole_e_Å": -1.0, "other_bonds_since_the_reactants": "O159–Ga169 formed"}, {"state": "intermediate 1", "is": "a minimum", "energy_eV": -1.88, "lengths_Å": {"H163–Br171": 3.05, "Ga169–O157": 1.91, "O157–H163": 0.98, "Ga169–Br171": 4.54}, "stiff_vibrations_per_cm": [3596], "bonded_neighbours_Å": {"O157": "H163 0.98, Ga169 1.91, Ga141 1.92", "H163": "O157 0.98", "Ga169": "O159 1.88, O157 1.91, Br172 2.27, Br170 2.31", "Br171": "Ga125 2.54"}, "bader_charges_e": {"O157": -1.25, "H163": 0.6, "Ga169": 1.69, "Br171": -0.65}, "gap_eV": {"r²SCAN+rVV10": 2.95, "HSE06-D3(BJ)": 3.85}, "dipole_e_Å": -0.42, "other_bonds_since_the_reactants": "Ga125–Br171 and O159–Ga169 formed"}, {"state": "saddle 2", "is": "a saddle", "energy_eV": -1.2, "lengths_Å": {"H163–Br171": 1.94, "Ga169–O157": 1.89, "O157–H163": 1.06, "Ga169–Br171": 3.69}, "angles_deg": {"O157–H163–Br171": 170, "Ga169–Br171–H163": 33, "H163–O157–Ga169": 101, "Br171–Ga169–O157": 54}, "imaginary_wavenumber_per_cm": 15, "stiff_vibrations_per_cm": [1305, 2201], "bonded_neighbours_Å": {"O157": "H163 1.06, Ga141 1.87, Ga169 1.89", "H163": "O157 1.06", "Ga169": "O157 1.89, O159 1.90, Br172 2.26, Br170 2.36", "Br171": "none"}, "bader_charges_e": {"O157": -1.28, "H163": 0.57, "Ga169": 1.69, "Br171": -0.69}, "gap_eV": {"r²SCAN+rVV10": 1.98, "HSE06-D3(BJ)": 2.81}, "dipole_e_Å": -0.91, "other_bonds_since_the_reactants": "O159–Ga169 formed"}, {"state": "intermediate 2", "is": "a minimum", "energy_eV": -1.88, "lengths_Å": {"H163–Br171": 2.16, "Ga169–O157": 1.9, "O157–H163": 1.0, "Ga169–Br171": 4.38}, "stiff_vibrations_per_cm": [2981], "bonded_neighbours_Å": {"O157": "H163 1.00, Ga141 1.86, Ga169 1.90", "H163": "O157 1.00", "Ga169": "O159 1.88, O157 1.90, Br172 2.27, Br170 2.30", "Br171": "none"}, "bader_charges_e": {"O157": -1.28, "H163": 0.6, "Ga169": 1.69, "Br171": -0.69}, "gap_eV": {"r²SCAN+rVV10": 2.75, "HSE06-D3(BJ)": 3.6}, "dipole_e_Å": -0.76, "other_bonds_since_the_reactants": "O159–Ga169 formed"}, {"state": "saddle 3", "is": "a saddle", "energy_eV": -1.01, "lengths_Å": {"H163–Br171": 1.44, "Ga169–O157": 1.8, "O157–H163": 2.42, "Ga169–Br171": 4.42}, "angles_deg": {"O157–H163–Br171": 129, "Ga169–Br171–H163": 10, "H163–O157–Ga169": 90, "Br171–Ga169–O157": 49}, "imaginary_wavenumber_per_cm": 288, "stiff_vibrations_per_cm": [2435], "bonded_neighbours_Å": {"O157": "Ga141 1.78, Ga169 1.80", "H163": "Br171 1.44", "Ga169": "O157 1.80, O159 1.93, Br172 2.31, Br170 2.32", "Br171": "H163 1.44"}, "bader_charges_e": {"O157": -1.3, "H163": 0.2, "Ga169": 1.7, "Br171": -0.2}, "gap_eV": {"r²SCAN+rVV10": 3.2, "HSE06-D3(BJ)": 4.12}, "dipole_e_Å": -0.56, "other_bonds_since_the_reactants": "O159–Ga169 formed"}, {"state": "the path's end", "is": "a minimum", "energy_eV": -1.05, "lengths_Å": {"H163–Br171": 1.46, "Ga169–O157": 1.78, "O157–H163": 3.01, "Ga169–Br171": 4.31}, "stiff_vibrations_per_cm": [2160], "bonded_neighbours_Å": {"O157": "Ga141 1.78, Ga169 1.78", "H163": "Br171 1.46", "Ga169": "O157 1.78, O159 1.93, Br170 2.31, Br172 2.33", "Br171": "H163 1.46"}, "bader_charges_e": {"O157": -1.29, "H163": 0.21, "Ga169": 1.71, "Br171": -0.25}, "gap_eV": {"r²SCAN+rVV10": 3.31, "HSE06-D3(BJ)": 4.25}, "dipole_e_Å": -0.52, "other_bonds_since_the_reactants": "O159–Ga169 formed"}, {"state": "the surface after the step", "is": "a minimum", "lengths_Å": {"Ga169–O157": 1.79}, "bonded_neighbours_Å": {"O157": "Ga141 1.78, Ga169 1.79", "Ga169": "O157 1.79, O159 1.94, Br172 2.30, Br170 2.32"}, "bader_charges_e": {"O157": -1.3, "Ga169": 1.7}, "gap_eV": {"r²SCAN+rVV10": 3.07, "HSE06-D3(BJ)": 4.0}, "band_edges_from_the_vacuum_eV": {"r²SCAN+rVV10": {"highest_filled": -7.23, "lowest_empty": -4.17}, "HSE06-D3(BJ)": {"highest_filled": -7.8, "lowest_empty": -3.81}}, "dipole_e_Å": -0.58, "other_bonds_since_the_reactants": "O159–Ga169 formed"}, {"state": "the leaving gas", "is": "a molecule of HBr", "lengths_Å": {"H163–Br171": 1.42}, "stiff_vibrations_per_cm": [2636], "bonded_neighbours_Å": {"H163": "Br171 1.42", "Br171": "H163 1.42"}, "bader_charges_e": {"H163": 0.13, "Br171": -0.13}, "homo_lumo_gap_eV": {"r²SCAN+rVV10": 6.8, "HSE06-D3(BJ)": 7.32}}]}, "structures": {"about": "Positions in Å of the reacting groups and the atoms that hold them, with the vacuum along +z. The slab is periodic in its plane, so two bonded atoms may be printed a cell apart. The minima and saddles are r²SCAN+rVV10's.", "the path's start": "Ga141 1.29 12.89 15.81; O157 1.44 11.93 17.35; O159 -1.14 11.74 17.28; H163 2.38 11.80 17.59; Ga169 0.14 11.01 18.64; Br170 1.68 9.11 18.57; Br171 0.44 12.59 20.30; Br172 -1.75 9.66 19.42", "saddle 1": "Ga141 1.32 12.92 15.77; O157 1.33 12.41 17.58; O159 -1.50 11.47 17.36; H163 1.29 13.30 17.99; Ga169 -0.15 11.64 18.71; Br170 1.16 9.54 18.58; Br171 -0.63 14.23 18.94; Br172 -1.13 11.18 20.75", "saddle 2": "Ga141 1.31 12.88 15.83; O157 1.29 12.22 17.59; O159 -1.38 11.33 17.41; H163 1.23 13.10 18.17; Ga169 0.13 11.08 18.54; Br170 1.27 9.01 18.50; Br171 0.81 14.63 19.30; Br172 -0.66 11.43 20.63", "saddle 3": "Ga141 1.36 12.90 15.85; O157 1.54 12.14 17.46; O159 -1.39 11.57 17.37; H163 2.25 13.70 19.16; Ga169 0.17 11.61 18.50; Br170 0.45 9.45 19.29; Br171 3.43 14.53 19.20; Br172 -0.30 13.22 20.09", "the path's end": "Ga141 1.36 12.89 15.84; O157 1.53 12.04 17.39; O159 -1.39 11.59 17.38; H163 1.96 14.03 19.61; Ga169 0.19 11.62 18.49; Br170 0.34 9.50 19.39; Br171 3.30 14.49 19.28; Br172 -0.19 13.33 20.04"}, "notes_on_the_results": {"doubts": ["Another proposed path, which might be lower, came to nothing in DFT. It reacted in another way first.", "At saddle 3 none of the step's own bonds is clearly forming or breaking: each is either well beyond a bond's length or little changed by the unstable mode, in which H163 moves most. So it's either a very loose saddle or that of another motion on the way, such as a group's turning. Values that rest on it are this path's, and a better path may lie lower.", "This path's product lies 0.6 eV above the lowest that was found in r²SCAN+rVV10, so the rise to it is this path's alone, and the step's may be far lower."]}, "run_times": ["search for the step's paths with the learned potential PET-MAD and D3(BJ) (172 atoms): 7,147 s on 16 vCPUs (AMD EPYC).", "first guesses at the step's saddles with the learned potential PET-MAD and D3(BJ) (172 atoms): 379 s on 16 vCPUs (Intel Xeon).", "searches for saddles and their ends with a learned potential, and not DFT, 3 runs (172 atoms): 41 to 430 s each on one shared H100.", "turning groups about their bonds, with no energies: 3 s on 4 vCPUs (AMD EPYC).", "relaxations with a learned potential, and not DFT, 2 runs (170 to 172 atoms): 27 to 59 s each on one shared H100.", "checks of the proposed structures with the learned potential PET-MAD and D3(BJ), 2 runs (172 atoms): 55 to 491 s each on 8 vCPUs (AMD EPYC, Intel Xeon).", "r²SCAN+rVV10 relaxation in our DFT code, with the learned potential PET-MAD choosing the steps, 8 runs (168 to 172 atoms): 39 to 208 s each on 16 vCPUs (AMD EPYC, Intel Xeon).", "r²SCAN+rVV10 single point in our DFT code, with a search for lower electronic states, 15 runs (168 to 172 atoms): 55 to 246 s each on 16 vCPUs (AMD EPYC, AMD EPYC 9755, Intel Xeon, Intel Xeon 6975P-C).", "r²SCAN+rVV10 relaxation of a molecule in our DFT code, with the learned potential PET-MAD choosing the steps, 2 runs (2 to 4 atoms): 13 to 23 s each on 8 vCPUs (AMD EPYC, Intel Xeon).", "r²SCAN+rVV10 single point of a molecule in our DFT code, with a search for lower electronic states, 2 runs (2 to 4 atoms): 25 to 52 s each on 8 vCPUs (AMD EPYC 9755, Intel Xeon).", "r²SCAN+rVV10 search for saddles and their ends in our DFT code, with the learned potential PET-MAD choosing the steps, 3 runs (172 atoms): 1,109 to 6,617 s each on 16 vCPUs (AMD EPYC, Intel Xeon).", "search for the lowest product with the learned potential PET-MAD and D3(BJ) (172 atoms): 739 s on 16 vCPUs (AMD EPYC).", "rev-vdW-DF2 single point in our DFT code, with a search for lower electronic states, 2 runs (168 to 170 atoms): 60 to 116 s each on 16 vCPUs (AMD EPYC, AMD EPYC 9755).", "RPBE single point in our DFT code, with a search for lower electronic states, 2 runs (168 to 170 atoms): 49 to 94 s each on 16 vCPUs (Intel Xeon).", "HSE06-D3(BJ) single point in our DFT code, with a search for lower electronic states (170 atoms): 25 s on one H100.", "ωB97M-V single point in our DFT code, with a search for lower electronic states (170 atoms): 38 s on one H100.", "rev-vdW-DF2 single point of a molecule in our DFT code, with a search for lower electronic states, 2 runs (2 to 4 atoms): 26 to 42 s each on 8 vCPUs (Intel Xeon).", "RPBE single point of a molecule in our DFT code, with a search for lower electronic states, 2 runs (2 to 4 atoms): 13 to 24 s each on 8 vCPUs (Intel Xeon).", "HSE06-D3(BJ) single point of a molecule in our DFT code, with a search for lower electronic states, 2 runs (2 to 4 atoms): 23 to 38 s each on 8 vCPUs (Intel Xeon).", "ωB97M-V single point of a molecule in our DFT code, with a search for lower electronic states, 2 runs (2 to 4 atoms): 59 to 87 s each on 8 vCPUs (Intel Xeon).", "HSE06-D3(BJ) single point in our DFT code, with a search for lower electronic states (168 atoms): 18 s on one H200.", "ωB97M-V single point in our DFT code, with a search for lower electronic states (168 atoms): 33 s on one H200.", "rev-vdW-DF2 single points on 8 structures in our DFT code, with a search for lower electronic states (172 atoms): 561 s on 16 vCPUs (Intel Xeon).", "RPBE single points on 8 structures in our DFT code, with a search for lower electronic states (172 atoms): 534 s on 16 vCPUs (AMD EPYC).", "HSE06-D3(BJ) single points on 8 structures in our DFT code, with a search for lower electronic states (172 atoms): 137 s on one H100.", "ωB97M-V single points on 8 structures in our DFT code, with a search for lower electronic states (172 atoms): 288 s on one H100.", "r²SCAN+rVV10 force constants by finite differences in our DFT code, 9 runs (168 to 172 atoms): 333 to 802 s each on 16 vCPUs (AMD EPYC, AMD EPYC 9755, Intel Xeon, Intel Xeon 6975P-C).", "r²SCAN+rVV10 force constants by finite differences in our DFT code, 2 runs (2 to 4 atoms): 71 to 164 s each on 8 vCPUs (Intel Xeon)."]}